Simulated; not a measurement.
{"formula": "SrTiO3", "space_group": "P2_1/m", "property": "lattice thermal conductivity", "of": {"temperature_K": 600}, "method": {"name": "the phonons' Boltzmann equation with three-phonon, four-phonon and isotope scattering, and wave-like tunnelling between branches, on forces from r²SCAN", "program": "The DFT code, phono3py 4.13 and FourPhonon 1.3, with our own scripts for the force constants", "known_error": "In our test of r²SCAN near 300 K on 7 crystals with such strongly damped phonons, it was typically a factor of 1.4 from the measured value, and mostly too low."}, "notes": ["The crystal is taken as perfectly ordered, and any mixing of its elements on one kind of site, as in a solid solution, would usually lower the conductivity, and greatly if their masses differ widely.", "The conductivity is a mean over directions, for the perfect lattice as it is at 0 K, whether or not that survives to this temperature.", "The force constants were fitted to the forces in 142 randomly displaced supercells, with Born charges found by perturbation theory with r²SCAN.", "The strongest bonds set the cubic forces' share, which says little of a loosely held atom.", "The carriers' medians are weighted by the heat that each mode carries, and that of the free path needn't be the product of the other two. These medians follow whichever modes still carry the heat, so more scattering can raise them.", "The carriers' speed along a direction is only its part that way, and the figures that name no direction are of the mean.", "Branches are counted from the lowest at each wavevector.", "The phonons' mesh has 945 wavevectors, and a listed mode's share of the heat is that of all its equivalent wavevectors together. The modes nearest Γ also stand for the longer waves that the mesh misses, so their shares, and those of the lowest frequencies, depend on the mesh. The four-phonon rates are sampled at random, so the lifetime and share of a mode that is scattered mostly that way can be far off.", "Tunnelling between branches is in the conductivity, and is left out of the shares of the heat and of the medians.", "The grains' walls are taken to scatter every phonon. The values by axis within one grain have the bulk crystal's tunnelling.", "An element's sites are numbered in the order in which the structure lists them.", "Wavevectors q are in the reciprocal axes of the conventional cell.", "The remaining notes are on the crystal's structure and ground state.", "In a wide-gap oxide of Ti, V, Nb, Ta, Mo or W, the gap in r²SCAN is typically 0 to 15% below the measured edge of absorption, by our tests."], "caution": "Some of these results are doubtful; see the notes after them.", "structure": {"cell": {"a": 5.807, "b": 3.863, "c": 7.85, "beta": 111.88}, "sites": [["Sr", "2e", 0.0531, 0.25, 0.3073], ["Ti", "2e", 0.4811, 0.25, 0.8385], ["O", "2e", 0.1928, 0.25, 0.6422], ["O", "2e", 0.5648, 0.25, 0.1097], ["O", "2e", 0.7456, 0.25, 0.7814]], "relaxed_in": "r²SCAN", "starting_structure": "a calculated one from the Open Quantum Materials Database"}, "values": {"conductivity_W_per_m_K": 2.7, "conductivity_by_axis_W_per_m_K": {"a": 2.3, "b": 4.0, "c": 1.9}, "principal_conductivities_W_per_m_K": [1.8, 2.3, 4.0], "isotopically_pure_conductivity_W_per_m_K": 2.7, "conductivity_in_100_nm_grains_W_per_m_K": 2.2, "conductivity_by_axis_within_one_100_nm_grain_W_per_m_K": {"a": 1.9, "b": 3.3, "c": 1.5}, "frequency_below_which_heat_is_carried_in_100_nm_grains_cm-1": {"50%": 86, "90%": 578}, "percent_of_heat_by_the_lowest_three_branches_in_100_nm_grains": 52, "lattice_thermal_diffusivity_mm2_per_s": 1.1, "isochoric_heat_capacity_MJ_per_m3_K": 2.35, "heat_carriers": {"median_free_path_nm": 7.8, "median_speed_km_per_s": 3.1, "median_lifetime_ps": 2.3, "percent_of_heat_capacity_that_carries_half_the_heat": 1.3}, "heat_carriers_along_the_best_direction": {"median_speed_km_per_s": 2.8, "median_lifetime_ps": 1.6, "percent_of_heat_capacity_that_carries_half_the_heat": 1.1}, "heat_carriers_along_the_worst_direction": {"median_speed_km_per_s": 2.4, "median_lifetime_ps": 6.2, "percent_of_heat_capacity_that_carries_half_the_heat": 0.23}, "frequency_below_which_heat_is_carried_cm-1": {"50%": 62, "90%": 506}, "percent_of_heat_by_frequency_cm-1": {"0 to 100": 65, "100 to 200": 15, "200 to 300": 4, "300 to 400": 4, "400 to 500": 2, "500 to 600": 3, "600 to 700": 2, "700 to 800": 3, "over 800": 3}, "percent_of_heat_by_branch": {"1": 22, "2": 30, "3": 10, "4": 4, "5": 5, "6": 3, "7 to 30": 26}, "modes_that_carry_the_most_heat": [{"branch": 2, "at": "q = (0, 0, 1/7)", "equivalent_wavevectors": 2, "frequency_cm-1": 22, "speed_km_per_s": 3.3, "lifetime_ps": 100, "percent_of_heat": 4.9}, {"branch": 1, "at": "q = (0, 1/15, 0)", "equivalent_wavevectors": 2, "frequency_cm-1": 21, "speed_km_per_s": 3.7, "lifetime_ps": 75, "percent_of_heat": 4.1}, {"branch": 2, "at": "q = (0, 1/15, 0)", "equivalent_wavevectors": 2, "frequency_cm-1": 24, "speed_km_per_s": 4.0, "lifetime_ps": 30, "percent_of_heat": 2.0}, {"branch": 2, "at": "q = (1/9, 0, 2/63)", "equivalent_wavevectors": 2, "frequency_cm-1": 30, "speed_km_per_s": 3.9, "lifetime_ps": 25, "percent_of_heat": 1.8}, {"branch": 2, "at": "q = (0, 1/15, 1/7)", "equivalent_wavevectors": 4, "frequency_cm-1": 29, "speed_km_per_s": 3.6, "lifetime_ps": 18, "percent_of_heat": 1.7}, {"branch": 2, "at": "q = (1/9, 1/15, −1/9)", "equivalent_wavevectors": 4, "frequency_cm-1": 27, "speed_km_per_s": 3.1, "lifetime_ps": 23, "percent_of_heat": 1.7}, {"branch": 2, "at": "q = (1/9, 0, −1/9)", "equivalent_wavevectors": 2, "frequency_cm-1": 28, "speed_km_per_s": 4.0, "lifetime_ps": 21, "percent_of_heat": 1.6}, {"branch": 3, "at": "q = (0, 1/15, 0)", "equivalent_wavevectors": 2, "frequency_cm-1": 39, "speed_km_per_s": 6.6, "lifetime_ps": 8.8, "percent_of_heat": 1.5}], "heat_capacity_weighted_anharmonic_linewidth_percent_of_frequency": 5.5, "cubic_forces_at_classical_thermal_displacements_percent_of_harmonic": 21, "four_phonon_percent_of_heat_carrying_phonons_scattering": 22, "tunnelling_percent_of_conductivity": 16}, "ground_state": {"method": "r²SCAN", "program": "dft", "energy_above_hull_meV_per_atom": 82, "magnetic_order": "none"}, "notes_on_the_results": {"notes": ["The direction of the lowest principal value lies 15° from the normal to a and b.", "The conductivity would be 31% higher without four-phonon scattering, and 1% lower in the relaxation-time approximation.", "Our own correction for the longest sound waves, which phono3py's mesh samples poorly, gives 10% of the conductivity.", "Tunnelling isn't calculated again for the mean values without four-phonon scattering, with one isotope of each element and in grains, but is held at 0.44 W/(m K).", "By the fitted force constants, the lowest optical mode at Γ is 63 cm⁻¹, with 54% of its kinetic energy on Sr, 33% on O (19% on O3 and 10% on O1) and 13% on Ti; and the lowest mode of the waves that double the cell, at q = (1/2, 0, 1/2), is 10 cm⁻¹, with 62% of its kinetic energy on Sr and 29% on O (11% on O3). Under 40 cm⁻¹ the fit can be off by tens of cm⁻¹, and can hide a weak instability.", "At 600 K its phonons are strongly damped. Heat then also shifts their frequencies, which is left out, and can change the value by a third or more.", "In its harmonic spectrum, by frozen waves, a mode at Γ or on the zone's boundary is too soft, beside the calculation's noise, to be sure of its frequency or that it's real.", "The remaining notes are on the crystal's structure and ground state.", "The crystal lies 82 meV per atom above another structure of this formula, one from the Materials Project in space group I4/mcm."]}, "run_times": {"this_property": ["Drawing of randomly displaced supercells: 2 s on 4 vCPUs (AMD EPYC).", "r²SCAN single point, 112 runs: from 11 s (30 atoms, 2×2×2 k-mesh) to 41 s (50 atoms, 6 k-points) on 4 vCPUs (AMD EPYC), summing to 41 min.", "r²SCAN single point, 34 runs: from 7 s (50 atoms, 2×2×2 k-mesh) to 18 s (50 atoms, 12 k-points) on 16 vCPUs (AMD EPYC), summing to 6.8 min.", "r²SCAN DFPT permittivity and Born charges with their ground state (10 atoms, 60 k-points, further k-points of its own for the field's response): 10 s on 16 vCPUs (AMD EPYC).", "phono3py and FourPhonon, phonon Boltzmann transport with three-phonon scattering and randomly sampled four-phonon processes, after a fit of force constants to given forces (10 atoms, 945 three-phonon q-points): 6.4 min on 16 vCPUs (AMD EPYC).", "Together these used 6.3 vCPU-hours."]}}